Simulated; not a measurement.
{"title": "A matched pair for the selective deposition of Mo: Mo(NtBu)₂(NMe₂)₂, with Hacac as the inhibitor, on TiN(100) and on SiO₂", "precursor": "Mo(NtBu)₂(NMe₂)₂ [bis(tert-butylimido)bis(dimethylamido)molybdenum]", "inhibitor": "Hacac [acetylacetone (enol)]", "co-reactant": "H₂ [hydrogen]", "series": ["Selective deposition: each precursor, after Hacac [acetylacetone (enol)], on two surfaces. The first is bare TiN(100), and the second is amorphous SiO₂ with 4.1 OH per nm²", "Selective deposition: Mo(NtBu)₂(NMe₂)₂ [bis(tert-butylimido)bis(dimethylamido)molybdenum], after each inhibitor, on two surfaces. The first is bare TiN(100), and the second is amorphous SiO₂ with 4.1 OH per nm²"], "method": "Plane-wave PAW DFT, on periodic slabs. Learned potentials quenched any glass and proposed the poses and paths, and r²SCAN+rVV10 refined the lowest, so it gives the structures, bond lengths and charges. The other functionals' energies are single points on those structures, with hybrids only where the slab has a gap. A lower pose or path may exist, and only a few sorts of first reaction were searched. On a layer those were up to three sorts at what is left of the surface, and one attack on the inhibitor.", "known_errors": "Such calculations failed our test of whether they predict a measured selectivity. A kinetic rule, which we fixed beforehand, turned their energies into a call of growth on one surface, on the other, or with no selectivity. It was right for 22 of 50 published cases (44%), where always saying “no selectivity” is right for 25. Of the 25 selective cases it got 6 and had 3 backwards, and it called 9 of the other 25 selective. Where all the functionals agreed it was right for 19 of 38. On 24 further cases it got 11, as does that same guess. This tests the slabs, the energies and that rule together, and says nothing of any one energy's accuracy. The simpler comparisons of rates that are given here weren't tested themselves, and neither they nor the methods' agreement should be read as a forecast of whether or where a film grows. Each surface is one small, ideal patch, which is taken to stay as it is. A rate is that of the most reactive site that was found, however scarce, so a face with few such sites can seem as reactive as one with many. Steps, grain boundaries, dirt, later reactions, the precursor's decomposition in the gas and the growth of nuclei are left out, so a ratio of first steps' rates isn't a film's selectivity. This method's transition states missed our check against measurements: r²SCAN+rVV10 put 18 of 19, mostly of small molecules on silicon and metals, lower against the gas than experiments do, and was off by 0.38 eV on average (76% of their mean size, or 3.7 decades in a rate at 250 °C), and rev-vdW-DF2 by 0.30 eV (59%). A second check judged r²SCAN+rVV10's mean errors by pass marks that we fixed beforehand. Its measurements are mostly of small molecules, and its desorptions mostly of weakly bound ones, near 200 K. The 55 free-energy barriers to desorption from metals were 22% off, mostly too high, which passes, but is no better than guessing one value for all (rev-vdW-DF2 was 30% off, mostly too low, and misses). Without Au and Ag r²SCAN+rVV10's error is 32%, which would miss. The 31 on bare oxides and graphite were 18% off, which passes (rev-vdW-DF2 was 29% off, and misses). The 20 prefactors of desorption were 1.5 decades off, mostly too high, which only just passes, but is no better than guessing one value for all. The 16 free-energy barriers to a first reaction on metals were 26% off, mostly too low, which misses (rev-vdW-DF2 was 26% off, mostly too low, and misses). The 14 free-energy barriers to a layer's decomposition on metals were 51% off, mostly too high, which misses, and is no better than guessing one value for all (rev-vdW-DF2 was 50% off, and misses). The worst was four times too high, in a perfect layer that left its fragments no free site, and 3 more layers gave no value. The 10 chances that a precursor reacts at a collision were 4.2 decades off, too high in 8, which misses, and is no better than guessing one value for all (rev-vdW-DF2 was 4.0 decades off, too high in 8, and misses). About half of those references are our estimates from the dose that saturates a face, whereas the calculation is for its best site. The 12 chances that H₂ or CH₄ reacts at a collision with a metal were 1.6 decades off, too high in 12, which passes (rev-vdW-DF2 was 1.0 decades off, too high in 10, and passes). The 43 full layers' densities were 27% off, which misses. On metals the outcome was right for 42 of 43 molecules that react on heating, and 18 of 27 that leave whole, which misses. Another 5 of its slowest cases hadn't ended. No rate was checked for a precursor of Mo, Ru or Hf, on a native oxide, or for any precursor on a layer. The SiO₂ slab isn't in its lowest form. The values here count from the slab as it was prepared, unless they say otherwise.", "definitions": "Energies are electronic ones, in eV, with no zero-point term. A binding energy, a top and a reaction energy count from the surface and the molecule apart, and are negative where they lie lower. A reaction's top is its highest saddle, or what stands in for one, and its products may lie higher still. Its barrier is that top above the whole molecule's bound state, as it's given. No barrier was searched between that state and the gas or a path's start, so the desorption barrier is taken as the binding's size. A reaction's values are those of the site where its path was followed, and its product may lie lower at another. A table of the fastest reaction's rates takes each method's own fastest at each temperature. But on a layer each reaction's way in from the gas was followed too, and gives the top where it's the harder step. A layer's loss counts from the intact layer, with any co-reactant apart. It's that of one of the better-held molecules, so a weaker one may go sooner, and the last ones later. A method that has no value for it is given r²SCAN+rVV10's in the fates. Those and the uptakes are a freshly dosed layer's, before any co-reactant. A star marks what is bound to the surface, and ·H a molecule or ligand that has taken up a hydrogen.", "rates": {"about": "Rates are by transition-state theory, from each named method's energies on r²SCAN+rVV10's structures, with a value for each temperature. The spread is the range of the methods' logarithms. rev-vdW-DF2 and optB88-vdW are close kin, so their agreement shows little. Gases are ideal, with their translation, rigid rotation, symmetry number and spin. Calculated vibrations are r²SCAN+rVV10's harmonic ones, of the whole molecule and of the surface's light atoms that it engages. A small imaginary one counts as real, and any under 50 cm⁻¹ is raised to that. Estimated vibrations come from a rule of ours, which turns a gas's rigid motions into soft vibrations and is fitted to calculated ones, so their prefactors are only typical ones. On 919 calculated states, most of them outside that fit, it misses the free energy's thermal part by 12% on average (about 13-fold in a rate at 280 °C), and by far more with bulky ligands, so it's shifted to match a like calculated state where there is one. For a bulky precursor that is bonded or reacting on an insulator's layer, that shift instead comes from fits of ours to how tightly its structure is held, made on about 4,000 calculated states. With each face left out in turn, they miss those states' thermal part by 5% on average (about threefold in a rate at 250 °C). They're less sure in the most crowded states, and at a top that is no saddle. On a conductor's layer the same fits are used, and are less sure, since they were made on insulators. They're corrected there by half of their mean miss on the clean face, for that precursor or else for others. Every site is taken to cover 0.2 nm², to match the calculated one, to ignore its neighbours and to trap each molecule that strikes it while it's empty. Desorption follows from that by detailed balance. “At once” marks a constant over kT/h, about 10¹³ s⁻¹, where this theory fails and no spread is given. A reaction's rate is how fast an unreacted site is converted for good, if that were its only reaction. A product can fall back until its by-product leaves, or until a further step uses it up, which is assumed to take a second. Only the time that a site spends unreacted is counted, so a rate can exceed that step's. A reaction with no barrier, whose product lies below the bound molecule, is taken straight from the gas, with no wait as that molecule, so its rate is an upper limit. A layer's group that leaves as a molecule counts as lost only once it's in the gas. An H atom that splits off an arriving molecule on a metal is assumed not to return. The rate includes the wait for a molecule, so it can't exceed the collisions, and methods that all reach that limit may still differ on the barrier. Tunnelling, other conformers and a weakly bound molecule's free gliding are left out, so the spread isn't the whole error. These are single steps on an ideal face, and not rates of growth.", "celsius": [150, 250, 350], "pressures_Pa": {"precursor": 10, "inhibitor": 100, "co-reactant": 100}}, "surfaces": {"TiN(100)": {"is": "bare TiN(100)", "work_function_eV": {"r²SCAN+rVV10": 2.78}}, "SiO₂": {"is": "amorphous SiO₂ with 4.1 OH per nm²", "note": "This is one patch of 1.5 nm² of one glass, whose sites differ from each other and from other patches'. It has strained small rings, and hollows about 5 Å deep.", "slab's_band_edges_from_the_vacuum_eV": {"r²SCAN+rVV10": {"highest_filled": -8.15, "lowest_empty": -1.93}, "HSE06-D3(BJ)": {"highest_filled": -9.09, "lowest_empty": -1.75}}}}, "precursor_on_the_clean_surfaces": {"TiN(100)": {"cell": "1.78 nm², 160 atoms before the gas, 3×3 k-points and 510 eV", "whole_molecule": {"held_by": "4 bonds between its N and the face's Ti and 1 bond between its Mo and the face's N", "shortest_distances_Å": {"its N to the face's Ti": 1.93, "its Mo to the face's N": 2.06}, "its_most_stretched_bond": "Mo–N, by 16%", "bader_charge_of_the_bound_molecule_e": -1.49, "binding_energy_eV": {"r²SCAN+rVV10": -4.38, "rev-vdW-DF2": -3.51, "optB88-vdW": -3.94, "spread": "0.87 eV (20%)"}, "vibrations": "calculated", "desorption": {"log10_prefactor_per_second_at_250_C": 24.7, "log10_rate_constant_per_second": {"r²SCAN+rVV10": [-26.5, -16.7, -10.1], "rev-vdW-DF2": [-16.2, -8.3, -3.0], "optB88-vdW": [-21.3, -12.5, -6.5], "spread": [10.3, 8.4, 7.1]}}}, "fastest_reaction_by_r²SCAN+rVV10_at_250_C": {"equation": "Mo(NtBu)₂(NMe₂)₂ → Mo(NtBu)₂(NMe₂)* + NMe₂*", "doubts": ["Some of these results are doubtful; see the notes after them."], "sort": "scission of its Mo–NMe₂ bond", "lengths_at_its_top_Å": {"Mo–N, parting": 3.7}, "bader_charge_of_the_gas's_atoms_at_its_end_e": -1.53, "reaction_energy_eV": {"r²SCAN+rVV10": -4.17, "rev-vdW-DF2": -3.3, "optB88-vdW": -3.75, "spread": "0.87 eV (21%)"}, "vibrations": "calculated", "log10_prefactor_per_second_at_250_C": 13.6, "notes_on_the_results": {"doubts": ["By r²SCAN+rVV10 at 250 °C its product mostly falls back, so its rate rests on the assumed further step, and would be higher if that is quicker."]}}, "other_reactions": [{"equation": "Mo(NtBu)₂(NMe₂)₂ → C₁₂H₂₉MoN₄* + H*, by C–H scission, with the H going to the face's N", "doubts": ["Some of these results are doubtful; see the notes after them."], "r²SCAN+rVV10": {"reaction_energy_eV": -2.49}, "notes_on_the_results": {"doubts": ["At 250 °C its product mostly falls back.", "Its product is only a shoulder just past the saddle, and no settled form of it was found."]}}]}, "SiO₂": {"whole_molecule": {"held_by": "2 hydrogen bonds between its N and the face's H", "shortest_distances_Å": {"its N to the face's H": 1.77}, "bader_charge_of_the_bound_molecule_e": 0.15, "binding_energy_eV": {"r²SCAN+rVV10": -1.36, "rev-vdW-DF2": -1.24, "optB88-vdW": -1.6, "HSE06-D3(BJ)": -1.43, "ωB97M-V": -1.3, "spread": "0.36 eV (26%)"}, "vibrations": "calculated", "desorption": {"log10_prefactor_per_second_at_250_C": 21.2, "log10_rate_constant_per_second": {"r²SCAN+rVV10": [6.0, 8.9, 10.9], "rev-vdW-DF2": [7.5, 10.1, 11.9], "optB88-vdW": [3.1, 6.6, 8.9], "HSE06-D3(BJ)": [5.2, 8.3, 10.3], "ωB97M-V": [6.7, 9.5, 11.4], "spread": [3.5, 3.0]}}}, "fastest_reaction_by_r²SCAN+rVV10_at_250_C": {"equation": "O–H* + Mo(NtBu)₂(NMe₂)₂ → O–Mo(NtBu)₂(NMe₂)* + HNMe₂", "doubts": ["Some of these results are doubtful; see the notes after them."], "sort": "exchange of its NMe₂ with the face's O–H", "reaction_energy_with_the_by_product_in_the_gas_eV": {"r²SCAN+rVV10": -1.48, "rev-vdW-DF2": -1.34, "optB88-vdW": -1.65, "HSE06-D3(BJ)": -1.62, "ωB97M-V": -1.53, "spread": "0.31 eV (21%)"}, "desorption_barrier_of_the_by_product_eV": {"r²SCAN+rVV10": 0.76, "rev-vdW-DF2": 0.64, "optB88-vdW": 0.73, "HSE06-D3(BJ)": 0.6, "ωB97M-V": 0.75, "spread": "0.16 eV (21%)"}, "vibrations": "calculated", "notes_on_the_results": {"doubts": ["No barrier was found on the path to its product, so its rate is an upper limit."]}}, "other_reactions": [{"equation": "O–H* + Mo(NtBu)₂(NMe₂)₂ → O–Mo(NtBu)(NHtBu)(NMe₂)₂*", "doubts": ["Some of these results are doubtful; see the notes after them."], "r²SCAN+rVV10": {"reaction_energy_eV": -1.75}, "notes_on_the_results": {"doubts": ["At 250 °C its product mostly falls back.", "Another proposed path, which might be lower, came to nothing in DFT."]}}]}}, "inhibitor_on_the_clean_surfaces": {"TiN(100)": {"cell": "1.16 nm², 104 atoms before the gas, 3×3 k-points and 540 eV", "whole_molecule": {"held_by": "2 bonds between its O and the face's Ti and 1 bond between its C and the face's Ti", "shortest_distances_Å": {"its O to the face's Ti": 1.99, "its C to the face's Ti": 2.27}, "its_most_stretched_bond": "C–O, by 14%", "bader_charge_of_the_bound_molecule_e": -1.17, "binding_energy_eV": {"r²SCAN+rVV10": -2.19, "rev-vdW-DF2": -1.7, "optB88-vdW": -1.95, "spread": "0.49 eV (22%)"}, "vibrations": "calculated", "desorption": {"log10_prefactor_per_second_at_250_C": 19.9, "log10_rate_constant_per_second": {"r²SCAN+rVV10": [-0.6, 2.7], "rev-vdW-DF2": [0.3, 4.1, 6.6], "optB88-vdW": [-2.6, 1.8, 4.7]}}}, "fastest_reaction_by_r²SCAN+rVV10_at_250_C": {"equation": "Hacac → acac* + H*, by O–H scission, with the H going to the face's N", "doubts": ["Some of these results are doubtful; see the notes after them."], "sort": "scission of its O–H bond at the face's N", "lengths_at_its_top_Å": {"O–H, parting": 1.14, "H–N, forming": 1.37}, "bader_charge_of_the_gas's_atoms_at_its_end_e": -0.5, "vibrations": "calculated", "log10_prefactor_per_second_at_250_C": 14.4, "notes_on_the_results": {"doubts": ["By r²SCAN+rVV10 at 250 °C its H could return within a second, so its rate holds only if that H is carried off."]}}, "other_reactions": [{"equation": "Hacac → C₅H₇O₂* + H*, by C–H scission, with the H going to the face's N", "notes_on_the_results": {"doubts": ["At 250 °C its product mostly falls back."]}}]}, "SiO₂": {"whole_molecule": {"held_by": "1 hydrogen bond between its O and the face's H", "shortest_distances_Å": {"its O to the face's H": 1.67}, "bader_charge_of_the_bound_molecule_e": 0.05, "binding_energy_eV": {"r²SCAN+rVV10": -1.15, "rev-vdW-DF2": -1.07, "optB88-vdW": -1.32, "HSE06-D3(BJ)": -1.18, "ωB97M-V": -1.15, "spread": "0.25 eV (22%)"}, "vibrations": "calculated", "desorption": {"log10_prefactor_per_second_at_250_C": 18.1, "log10_rate_constant_per_second": {"r²SCAN+rVV10": [5.5, 7.9, 9.5], "rev-vdW-DF2": [6.5, 8.7, 10.2], "optB88-vdW": [3.5, 6.3, 8.2], "HSE06-D3(BJ)": [7.6, 9.3], "ωB97M-V": [5.5, 7.9, 9.6]}}}, "fastest_reaction_by_r²SCAN+rVV10_at_250_C": {"equation": "OH* + Hacac → acac* + H₂O", "doubts": ["Some of these results are doubtful; see the notes after them."], "sort": "condensation of its O–H with the face's O–H group", "lengths_at_its_top_Å": {"O–H, parting": 1.37, "Si–O, parting": 1.82, "H–O, forming": 1.07, "Si–O, forming": 1.77}, "desorption_barrier_of_the_by_product_eV": {"r²SCAN+rVV10": 0.53, "rev-vdW-DF2": 0.36, "optB88-vdW": 0.45, "HSE06-D3(BJ)": 0.33, "ωB97M-V": 0.49, "spread": "0.20 eV (38%)"}, "vibrations": "calculated", "log10_prefactor_per_second_at_250_C": 11.8, "notes_on_the_results": {"doubts": ["A stretch of its way has no located saddle, and a higher one may lie there."]}}, "other_reactions": [{"equation": "Hacac → acac* + H*, by O–H scission, opening one of the face's Si–O bonds", "notes_on_the_results": {"doubts": ["At 250 °C its product mostly falls back."]}}]}}, "inhibitor_layers": {"TiN(100)": {"form": "a layer of C₅H₇O₂ from Hacac, held by O–Ti bonds (Hacac → C₅H₇O₂* + ½ H₂)", "doubts": ["Some of these results are doubtful; see the notes after them."], "molecules_in_the_cell": 6, "molecules_per_nm2": 3.4, "height_Å": 5.0, "bonds_to_the_face": {"O–Ti": {"for_each_molecule": 2.0, "mean_Å": 1.98}}, "share_of_the_face_hidden_from_above": 0.95, "widest_opening_from_above_Å": 0.7, "widest_opening_with_one_missing_Å": 2.2, "energy_of_adding_the_first_eV": {"r²SCAN+rVV10": -2.22, "rev-vdW-DF2": -1.87, "optB88-vdW": -2.12, "spread": "0.35 eV (16%)"}, "loss_by_H₂": {"equation": "C₅H₇O₂* + H₂ → Hacac + H*", "note": "In r²SCAN+rVV10 its top is crossed far faster than this, and the rate is set by the escape of what leaves.", "reaction_energy_with_the_by_product_adsorbed_eV": {"r²SCAN+rVV10": 0.97, "rev-vdW-DF2": 1.17, "optB88-vdW": 1.17, "spread": "0.20 eV (21%)"}, "reaction_energy_with_the_by_product_in_the_gas_eV": {"r²SCAN+rVV10": 2.23, "rev-vdW-DF2": 1.91, "optB88-vdW": 2.25, "spread": "0.34 eV (15%)"}, "vibrations": "calculated", "log10_rate_per_molecule_per_second": {"r²SCAN+rVV10": [-16.7, -11.6, -8.1], "rev-vdW-DF2": [-12.9, -9.2, -7.2], "optB88-vdW": [-16.9, -11.8, -8.3], "spread": [4.0, 2.6, 1.1]}}, "notes_on_the_results": {"doubts": ["The program warned of the cell with 3 molecules (density in vacuum).", "The program warned of the cell with 4 molecules (density in vacuum).", "The program warned of the cell with 5 molecules (density in vacuum).", "The program warned of the cell with 7 molecules (density in vacuum).", "The program warned of the layer with a hole (density in vacuum)."]}}, "SiO₂": {"doubts": ["Some of these results are doubtful; see the notes after them."], "molecules_in_the_cell": 1, "molecules_per_nm2": 0.7, "height_Å": 4.3, "bonds_to_the_face": {"O–Si": {"for_each_molecule": 2.0, "mean_Å": 1.82}}, "hydrogen_bonds": {"the face's O–H to its O": {"for_each_molecule": 1.0, "mean_Å": 1.97}}, "share_of_the_face_hidden_from_above": 0.24, "widest_opening_from_above_Å": 8.0, "face's_protons_left_in_the_cell": {"O–H": 7}, "energy_of_adding_the_first_eV": {"r²SCAN+rVV10": -1.19, "rev-vdW-DF2": -1.0, "optB88-vdW": -1.19, "HSE06-D3(BJ)": -1.16, "ωB97M-V": -1.25, "spread": "0.25 eV (21%)"}, "notes_on_the_results": {"doubts": ["By r²SCAN+rVV10 this form wouldn't be taken up in 100 s at 100 Pa and then stay for a second, between 100 and 300 °C, so the layer may not form.", "The layer that we call full hides 24% of the face, not counting the face's own groups, and has an opening 8.0 Å wide. One more molecule can be added, and only our criterion on its energy stops the layer there."]}}}, "precursor_on_a_full_layer": {"TiN(100)": {"cell": "1.78 nm², with 244 atoms in the slab and its layer, 2×2 k-points and a cutoff of 540 eV", "not_searched": ["The clean face's reaction Mo(NtBu)₂(NMe₂)₂ → C₁₂H₂₉MoN₄* + H*, by C–H scission, with the H going to the face's N wasn't searched here."], "whole_molecule": {"held_by": "no bond or hydrogen bond, going by distances", "shortest_distances_Å": {"its H to an inhibitor's H": 2.22}, "height_of_its_Mo_above_the_undisturbed_layer's_highest_heavy_atom_Å": 4.0, "bader_charge_of_the_bound_molecule_e": 0.01, "binding_energy_eV": {"r²SCAN+rVV10": -0.81, "rev-vdW-DF2": -0.68, "optB88-vdW": -1.05, "spread": "0.37 eV (46%)"}, "vibrations": "estimated", "desorption": {"log10_prefactor_per_second_at_250_C": 19.7, "log10_rate_constant_per_second": {"r²SCAN+rVV10": [11.4, 13.0, "at once"], "rev-vdW-DF2": [12.9, "at once", "at once"], "optB88-vdW": [8.5, 10.7, 12.1], "spread": [null, null]}}}}, "SiO₂": "It wasn't calculated, since this layer isn't shown to stay at any of these temperatures, by any of the methods."}, "precursor_on_a_layer_with_one_molecule_missing": {"TiN(100)": {"cell": "1.78 nm², with 230 atoms in the slab and its layer, 2×2 k-points and a cutoff of 540 eV", "not_searched": ["The clean face's reaction Mo(NtBu)₂(NMe₂)₂ → C₁₂H₂₉MoN₄* + H*, by C–H scission, with the H going to the face's N wasn't searched here."], "whole_molecule": {"held_by": "no bond or hydrogen bond, going by distances", "shortest_distances_Å": {"its H to the face's Ti": 2.97}, "height_of_its_Mo_above_the_undisturbed_layer's_highest_heavy_atom_Å": 2.1, "bader_charge_of_the_bound_molecule_e": 0.01, "binding_energy_eV": {"r²SCAN+rVV10": -0.84, "rev-vdW-DF2": -0.56, "optB88-vdW": -1.0, "spread": "0.44 eV (52%)"}, "vibrations": "estimated", "desorption": {"log10_prefactor_per_second_at_250_C": 19.7, "log10_rate_constant_per_second": {"r²SCAN+rVV10": [11.1, 12.7, "at once"], "rev-vdW-DF2": ["at once", "at once", "at once"], "optB88-vdW": [9.1, 11.2, 12.5]}}}, "fastest_reaction_by_r²SCAN+rVV10_at_250_C": {"equation": "Mo(NtBu)₂(NMe₂)₂ → Mo(NtBu)₂(NMe₂)* + NMe₂*", "doubts": ["Some of these results are doubtful; see the notes after them."], "sort": "scission of its Mo–NMe₂ bond", "lengths_at_its_top_Å": {"Mo–N, parting": 2.84}, "reaction_energy_eV": {"r²SCAN+rVV10": -0.15, "rev-vdW-DF2": 0.29, "optB88-vdW": -0.23, "spread": "0.52 eV (347%)"}, "vibrations": "estimated", "log10_prefactor_per_second_at_250_C": 10.9, "notes_on_the_results": {"doubts": ["Its saddle wasn't followed down to the reactants and the products.", "Its product has a MoC₁₀H₂₄N₃ with no bond to the face or the layer. Whether that would stay wasn't calculated."]}}, "other_reactions": [{"equation": "[C₅H₇O₂]* + Mo(NtBu)₂(NMe₂)₂ → NMe₂* + [C₅H₇O₂]Mo(NtBu)₂(NMe₂)*, where the inhibitor's group is in square brackets", "doubts": ["Some of these results are doubtful; see the notes after them."], "r²SCAN+rVV10": {"reaction_energy_eV": 0.34}, "notes_on_the_results": {"doubts": ["Its saddle wasn't followed down to the reactants and the products.", "Other bonds changed too, or an inhibitor was pushed up, and the energies include that."]}}]}, "SiO₂": "It wasn't calculated, since this layer isn't shown to stay at any of these temperatures, by any of the methods."}, "comparison": {"about": "These are calculated steps on ideal slabs, and no forecast of whether or where a film grows, even where the methods agree. A rule that we built on such steps called 22 of 50 published cases of selective deposition rightly (44%), where always saying “no selectivity” gets 25. What follows comes from the same states as the rates above. The precursor's uptake is how often an empty site gains it for at least a second. Where the bound molecule stays that long, every collision is assumed to count, less any that a calculated saddle before that state turns back. Otherwise it's the collisions times the chance of its likeliest reaction that leaves its central atom there. It has a range where a product can fall back or carry that atom off, or where the whole molecule, if it ignored its neighbours, would fill most sites but leaves within a second, as the further step that uses that state up takes a second or no time. Where r²SCAN+rVV10 has a by-product leave within that second, its calculated exit is the further step, and gives no range. By our own criterion the inhibitor stays where a lone molecule takes the layer's form within 100 s at 100 Pa, and then can't return to the gas within a second. A form that loses an H to a metal, or an acidic one to a bare metallic nitride's N or a metal's adsorbed O (whose hop to the metal is assumed), stays instead unless it's over 0.2 eV uphill in free energy, with that H adsorbed or gone as H₂ at 0.1 Pa, and always where we lack the H's energy. The layer is then taken to be complete, unless heat removes one of its molecules, or takes one over the top of a scission on a metal (other than a β hydrogen's), within a second, which may only thin it, and the precursor then has no rate. Nor has it where a form that wouldn't last crosses such a top, or loses one of two fragments other than H, sooner than it returns to the gas. Otherwise, where no form stays the surface is taken to be clean, though a few molecules may still break there, and where only another form does, whose layer wasn't calculated, the precursor has no rate. A layer is full by our own cut-off on what a further molecule gains, and a missing molecule's site is as it was before the inhibitor came. Further bonds, cross-links and reactions of a molecule's leftover ligands are left out, and only a few sorts of loss were searched. A form that has given off a by-product is assumed not to return, though on a hydroxylated oxide it might, by taking a neighbouring OH's proton.", "the_inhibitor's_fate": {"TiN(100)": {"note": "These leave out its decomposition, which has no calculated rate.", "r²SCAN+rVV10": ["stays unless it decomposes", "stays unless it decomposes", "stays unless it decomposes"], "rev-vdW-DF2": ["stays unless it decomposes", "stays unless it decomposes", "stays unless it decomposes"], "optB88-vdW": ["stays unless it decomposes", "stays unless it decomposes", "stays unless it decomposes"]}, "SiO₂": {"r²SCAN+rVV10": ["reacts too slowly to stay", "doesn't stay", "doesn't stay"], "rev-vdW-DF2": ["reacts too slowly to stay", "doesn't stay", "doesn't stay"], "optB88-vdW": ["reacts too slowly to stay", "doesn't stay", "doesn't stay"], "HSE06-D3(BJ)": ["reacts too slowly to stay", "doesn't stay", "doesn't stay"], "ωB97M-V": ["reacts too slowly to stay", "reacts too slowly to stay", "doesn't stay"]}}, "log10_of_the_precursor's_uptake_on_TiN(100)_over_that_on_SiO₂": {"without the inhibitor": {"r²SCAN+rVV10": [0.0, 0.0, 0.0], "rev-vdW-DF2": [0.0, 0.0, 0.0], "optB88-vdW": [0.0, 0.0, 0.0], "spread": [0.0, 0.0, 0.0]}}, "at_250_C": {"the inhibitor": "By r²SCAN+rVV10, on TiN(100) the inhibitor stays unless it decomposes, and on SiO₂ it doesn't stay. On TiN(100) the layer's form lasts only if the H that it loses is carried off. On TiN(100) no rate is given for the layer's loss by heat. On SiO₂ the inhibitor would react in about 10^3.6 s, so a longer dose or a slightly lower barrier would leave some of it.", "without the inhibitor": "By r²SCAN+rVV10, on TiN(100) the precursor binds by 4.4 eV and stays, and is assumed to be taken up at every collision, which is an upper limit, as any barrier on its way in is left out. On SiO₂ the precursor is taken up by reacting (O–H* + Mo(NtBu)₂(NMe₂)₂ → O–Mo(NtBu)₂(NMe₂)* + HNMe₂), at about 10^4 s⁻¹. On SiO₂ DFT didn't search for a barrier on the way to that path's start, so the rate may be too high. Its calculated uptake is within tenfold on the two by all 3 methods. It's over 1 s⁻¹ on both by all 3 methods."}}, "run_times": {"about": "Measured hours of all the calculations that this pair draws on, most of which other records share. A card is a GPU.", "programs": ["dft", "dft", "PET-MAD-S 1.6.0", "dft-python", "simple-dftd3 1.7"], "r²SCAN+rVV10": {"core_hours": 2771.55}, "rev-vdW-DF2": {"core_hours": 188.34}, "optB88-vdW": {"core_hours": 188.79}, "HSE06-D3(BJ)": {"core_hours": 0.18, "card_hours": 0.1}, "ωB97M-V": {"core_hours": 0.54, "card_hours": 0.2}, "searches, and other runs": {"core_hours": 864.5, "card_hours": 0.31}}}